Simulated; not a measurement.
{"formula": "LiPrSn2", "space_group": "Cmcm", "property": "Bader charges", "method": {"name": "r²SCAN, with Bader's analysis of the density", "program": "our DFT code", "known_error": "In our tests on ten compounds of lanthanides with 4f in the core, our DFT code's charge on the lanthanide was 0.03 to 0.08 e higher than VASP's, and no other element's differed by more."}, "notes": ["A Bader charge is not an oxidation state: in a salt it's usually smaller, and in an alloy it also counts how the atoms share the space.", "Our own script averages the atoms' charges, and gives any maximum of the density on a bond between two like atoms of a non-metal or metalloid to those atoms.", "Electrons between the atoms, as in an electride, count as an atom's unless the density has a maximum there.", "The values leave out spin–orbit coupling.", "The remaining notes are on the crystal's structure and ground state.", "A real form can lie above another if it is made at high pressure or temperature. DFT can also misrank two forms, as r²SCAN puts rutile above anatase, and hcp Co above bcc.", "Pr is calculated as trivalent, with its 4f electrons held in the core, so their moment and levels are left out. Its PAW file is pslibrary's, regenerated with an added f projector that was set by agreement with VASP.", "The ground state's values with spin–orbit coupling are our DFT code's without it, plus the changes that VASP finds in r²SCAN, since our DFT code can't add it with our PAW files that hold 4f electrons in the core."], "caution": "The crystal's structure or ground state is in some doubt; see the notes after the results.", "values": {"mean_charges_e": {"Li": 0.83, "Pr": 1.42, "Sn": -1.12}, "mean_basin_volumes_Å3": {"Li": 3.3, "Pr": 24.6, "Sn": 35.2}}, "structure": {"cell": {"a": 4.542, "b": 19.247, "c": 4.502}, "sites": [["Li", "4c", 0, 0.1748, 0.25], ["Pr", "4c", 0, 0.3937, 0.25], ["Sn", "4c", 0, 0.0439, 0.25], ["Sn", "4c", 0, 0.7499, 0.25]], "relaxed_in": "r²SCAN", "starting_structure": "a calculated one from the Materials Project"}, "ground_state": {"method": "r²SCAN", "program": "our DFT code", "energy_above_hull_meV_per_atom": 19, "magnetic_order_without_4f_moments": "none"}, "notes_on_the_results": {"notes": ["The remaining notes are on the crystal's structure and ground state.", "Another structure of this formula, one built by analogy with a form of LiPrGe₂, in space group Pnma, lies 8 meV per atom below the crystal."]}, "run_times": {"this_property": ["Our DFT code, r²SCAN single point with Bader charges (8 atoms, 448 k-points): 25 s on 4 vCPUs (AMD EPYC)."]}}